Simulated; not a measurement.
{"formula": "LaMg3Bi3", "space_group": "R-3", "property": "point defect", "of": {"defect": "Ca on La's site"}, "method": {"name": "HSE06 supercell at one k-point, with the atoms held where r²SCAN+rVV10 left them after a search in PBEsol, and corrected for its size", "program": "VASP 6.6.1, with our DFT code for the band gap and the permittivities, and pydefect 0.10.1 for the correction"}, "notes": ["Charges from +1 to −1 were calculated, in a supercell of 56 atoms whose images lie 12.2 Å apart. There, at one mean-value k-point, away from Γ, VASP relaxed eight defect structures with PBEsol, and then, with r²SCAN+rVV10, the best at each charge that the defect held. A relaxation stops, often at its first step in the second functional, once it is predicted to gain under 4 meV more in the first or 8 meV in the second, and that gain is counted. One that runs out of steps may have up to 50 meV left. The size correction (after Kumagai and Oba) uses a static permittivity of 18 to 24 by axis.", "Only the nearest neighbours are listed, so longer bonds may be left out.", "A shallow level's depth isn't the hybrid's own, since the model takes its mass and permittivity from the study in r²SCAN.", "The remaining notes are on the crystal's structure and ground state.", "Without spin–orbit coupling, the gap in r²SCAN+rVV10 of a compound of Pb, Bi or Po can be far wider than the real one, as it is in PbTe and Bi₂Te₃.", "With spin–orbit coupling a gap in r²SCAN+rVV10 is usually too narrow, so it needn't be nearer the real one than the gap without."], "caution": "Some of these results are doubtful; see the notes after them.", "structure": {"cell": {"a": 8.25, "c": 22.95}, "sites": [["La", "6c", 0, 0, 0.1663], ["Mg", "18f", 0.0022, 0.3343, 0.6235], ["Bi", "18f", 0.0014, 0.3319, 0.42]], "relaxed_in": "r²SCAN+rVV10", "starting_structure": "a guess, made by putting other elements into another crystal's structure, and relaxing or resizing it with learned potentials"}, "values": {"host_band_gap_eV": 1.04, "stable_charges": [0, -1], "transition_levels": [{"charges": "0/-1", "above_valence_band_eV": 0.01, "below_conduction_band_eV": 1.03, "kind": "shallow acceptor"}]}, "ground_state": {"method": "r²SCAN+rVV10", "program": "our DFT code", "energy_above_hull_meV_per_atom": 0, "magnetic_order": "none"}, "notes_on_the_results": {"notes": ["VASP then ran HSE06 on two of the defect's structures and on the perfect cell, with the atoms held. Those are the states that were stable in r²SCAN or might become so, and the hybrid hasn't tested any other charge. The valence-band top is the perfect cell's highest level, moved by r²SCAN's step from its k-point to the true top, and the gap of 1.0 eV is HSE06's by our DFT code. These values leave out spin–orbit coupling, which narrows the ground state's gap by 0.48 eV.", "As the Fermi level rises through the gap, the defect's charge goes from 0 to −1. (0/−1) is shallow: no deeper state of its hole was found, and a hydrogen-like model with a calculated band mass of 0.35 free-electron masses binds it by roughly 0.012 eV. No positive state was found to be stable in the gap.", "Counting from the valence-band top, the study from r²SCAN+rVV10's energies, in the same gap, has (0/−1) shallow, about 0.012 eV from the valence-band top by a hydrogen-like model.", "At a charge of −1, it has 6 Bi at 3.30 Å and 6 Mg at 3.92 to 3.97 Å, where La had 6 Bi at 3.31 Å and 6 Mg at 3.94 to 3.97 Å.", "In HSE06 some of the charge is in a band at a charge of 0, so that state is left out.", "Much of the conduction-band bottom lies on La, whose 4f levels r²SCAN+rVV10 misplaces, so the defect's levels are less sure than usual.", "These further numbers aren't settled. A state at a charge of 0 isn't counted, since some of the charge is in a band. If it is counted, then by HSE06's own states, at 0 and −1, (0/−1) lies 0.02 eV above the valence-band top. The energy of so spread a hole depends on the cell. At its one k-point, the perfect crystal's highest filled level lies 0.16 eV below the valence-band top, and the hole gains up to 0.07 eV by exchange with itself."], "on_the_method": {"known_error": "Only two deep acceptors' levels were checked, which were 0.06 and 0.13 eV deeper than measured."}}, "run_times": {"this_property": ["Our DFT code, r²SCAN single point, 2 runs (14 atoms): 7 s (25 k-points) and 18 s (98 k-points) on 4 vCPUs (AMD EPYC).", "Our DFT code, r²SCAN single point with band energies, 2 runs (14 atoms, 25 k-points): 8 s (bands at 32 k-points) and 15 s (bands at 44 k-points) on 16 vCPUs (AMD EPYC).", "Our DFT code, r²SCAN single point with band energies (14 atoms, 25 k-points, bands at 15 k-points): 11 s on 4 vCPUs (AMD EPYC).", "Our DFT code, HSE06 single point with band energies (14 atoms, 50 k-points, bands at 1 k-point): 2.5 min on 16 vCPUs (AMD EPYC).", "Our DFT code, r²SCAN single point with band energies (14 atoms, 50 k-points, bands at 4 k-points): 26 s on 4 vCPUs (Intel Xeon).", "Our DFT code, r²SCAN DFPT Γ-point phonons, permittivity and Born charges with their ground state (14 atoms, 4×4×4 k-mesh, 6×6×6 k-mesh for the density and further k-points of its own for the field's response): 3.4 min on 16 vCPUs (AMD EPYC).", "pydefect, finite-size charge corrections, 8 runs: 2 to 4 s each on 4 vCPUs, summing to 24 s.", "Its runs, timed or not, include those on the perfect crystal, and the semilocal search for the defect's structures."]}}